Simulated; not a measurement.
{"formula": "Na2IrO3", "space_group": "C2/m", "property": "a first look at the phonon spectrum and its stability", "method": {"name": "harmonic phonons in a learned potential, starting from the crystal as relaxed in r²SCAN", "program": "the learned potential PET-OMat", "settings": {"potential": "PET-OMat"}, "run_in": "PET-OMat", "by_quantity": ["standard entropy: PET-OMat, harmonic, on a structure that the potential relaxed and DFT didn't, at 298 K", "heat capacity: PET-OMat, harmonic, at constant volume, on a structure that the potential relaxed and DFT didn't, at 298 K", "highest phonon at Γ without LO–TO splitting: PET-OMat, harmonic, on a structure that the potential relaxed and DFT didn't"], "in_general": "The potential, and not DFT, relaxes the crystal. Force constants come from moving each atom in a supercell. A potential has no electric fields or spins, so the LO–TO splitting is missing. In PET-MAD, 14 of 217 non-magnetic crystals known at room temperature have imaginary modes, and nine in ten of the stable ones' entropies lie within 8% of measured ones (CRC Handbook; Robie and Hemingway, 1995). The potential gives the forces, and no DFT is run. Our own scripts relax the crystal, and find the force constants and frequencies at the calculated wavevectors. phonopy interpolates, and the scripts sum over its modes.", "caveats": ["The ground state's runs didn't search the filling of the open d or f shell, so a state of lower energy, perhaps with a gap, may have been missed."]}, "notes": ["Dispersion: every mode's frequency in cm⁻¹ along three lines from Γ, in the reciprocal axes of the conventional cell, up to the wave that doubles the primitive cell. A point with * is interpolated."], "structure": {"cell": {"a": 5.471, "b": 9.458, "c": 5.545, "beta": 109.6}, "sites": [["Na", "2a", 0, 0, 0], ["Na", "2d", 0, 0.5, 0.5], ["Na", "4g", 0, 0.3404, 0], ["Ir", "4h", 0, 0.167, 0.5], ["O", "4i", 0.2025, 0, 0.707], ["O", "8j", 0.2456, 0.1848, 0.2948]], "relaxed_in": "r²SCAN", "starting_structure": "a calculated one from the Materials Project"}, "values": {"has_no_imaginary_phonon_by_a_learned_potential": true, "lowest_optical_phonon_at_Γ_(negative_if_imaginary)_by_a_learned_potential_in_cm⁻¹": 110, "highest_phonon_at_Γ_without_the_LO_shift_by_a_learned_potential_in_cm⁻¹": 546, "lowest_phonon_among_the_waves_that_double_the_cell_(negative_if_imaginary)_by_a_learned_potential_in_cm⁻¹": 55, "most_imaginary_phonon_(negative_or_0_if_there_is_none)_by_a_learned_potential_in_cm⁻¹": 0, "top_of_the_phonon_spectrum_by_a_learned_potential_in_cm⁻¹": 546, "mean_phonon_frequency_by_a_learned_potential_in_cm⁻¹": 302, "ratio_of_the_lowest_phonon_gap's_upper_edge_to_its_lower_(1_if_there_is_no_gap)_by_a_learned_potential": 1.13, "zero-point_energy_by_a_learned_potential_in_meV_per_atom": 56.1, "vibrational_entropy_at_298_K_by_a_learned_potential_in_J/(K·mol_of_atoms)": 21.4, "harmonic_heat_capacity_at_298_K_by_a_learned_potential_in_J/(K·mol_of_atoms)": 20.5}, "notes_on_the_results": {"notes": ["Harmonic phonons in the learned potential PET-OMat, which learned PBE, from moving each atom in a supercell at least 11 Å across. The potential itself relaxed the crystal, to 11.70 Å³ per atom, and every value here is for that structure, which DFT didn't relax. PET-OMat takes no spins as input, and learned mostly from parallel ones.", "Stability: no mode is imaginary at the wavevectors that were calculated, and the interpolation finds none between them, though it can miss a weak instability to a uniform strain.", "At Γ the optical modes are at 110, 142, 146, 152, 168, 193, 197, 201, 202, 225, 226, 231, 250, 255, 268, 354, 355, 356, 391, 391, 397, 402, 410, 433, 436, 442, 449, 449, 453, 454, 497, 499 and 546 cm⁻¹. No mode elsewhere is higher.", "On the zone's boundary, where a wave doubles the cell, the lowest mode at each point is 55 cm⁻¹ at q = (0, 0, 1/2), 78 cm⁻¹ at q = (1, 0, 0) ≡ (0, 1, 0), 80 cm⁻¹ at q = (1/2, 1/2, 0), 82 cm⁻¹ at q = (1, 0, 1/2) ≡ (0, 1, 1/2) and 85 cm⁻¹ at q = (1/2, 1/2, 1/2). The softest has 80% of its kinetic energy on Ir and 16% on O, and moves the atoms mostly along a. Here q is in the reciprocal axes of the conventional cell. After ≡ comes the shortest equivalent wavevector.", "Branches, with each element's share of their kinetic energy: 18 from 0 to 285 cm⁻¹ (61% Na, 30% Ir); 18 from 323 to 546 cm⁻¹ (91% O). The gap between them is 38 cm⁻¹ wide, and the frequency of its upper edge is 1.13 times that of its lower edge.", "The mean frequency is 302 cm⁻¹. By element it is 208 for Na, 171 for Ir and 408 for O. At 298 K the root-mean-square displacement along one axis, averaged over all directions, is 0.106 Å for Na, 0.061 Å for Ir and 0.080 Å for O.", "The zero-point energy is 56.1 meV per atom, and the vibrational free energy, with it, is 26 meV per atom at 298 K, −67 at 600 K and −249 at 1000 K. At 298 K the entropy is 21.4 and the heat capacity at constant volume 20.5 J/(K·mol of atoms), which is 82% of 3R. These leave out anharmonicity, thermal expansion and any part of the electrons or spins.", "Along (ζ, 0, 0), ζ = 0: 0 (×3), 110, 142, 146, 152, 168, 193, 197, 201, 202, 225, 226, 231, 250, 255, 268, 354, 355, 356, 391, 391, 397, 402, 410, 433, 436, 442, 449, 449, 453, 454, 497, 499, 546; ζ = 1/2*: 86, 89, 115, 124, 125, 144, 150, 153, 164, 181, 194, 200, 215, 216, 221, 248, 251, 261, 344, 352, 354, 360, 381, 415, 418, 424, 429, 432, 446, 459, 464, 470, 485, 493, 501, 518; ζ = 1: 78, 94, 108, 123, 133, 143, 152, 154, 159, 175, 193, 195, 209, 211, 232, 241, 252, 285, 331, 333, 345, 386, 387, 403, 416, 418, 427, 428, 446, 462, 471, 475, 485, 501, 508, 509.", "Along (0, ζ, 0), ζ = 0: as above; ζ = 1/2*: 43, 53, 88, 115, 141, 149, 151, 153, 182, 185, 194, 202, 212, 213, 237, 249, 258, 274, 340, 340, 355, 388, 393, 398, 410, 411, 432, 433, 448, 454, 460, 462, 469, 496, 499, 537; ζ = 1: 78, 94, 108, 123, 133, 143, 152, 154, 159, 175, 193, 195, 209, 211, 232, 241, 252, 285, 331, 333, 345, 386, 387, 403, 416, 418, 427, 428, 446, 462, 471, 475, 485, 501, 508, 509.", "Along (0, 0, ζ), ζ = 0: as above; ζ = 1/4*: 37, 38, 64, 109, 136, 154, 156, 167, 193, 195, 203, 204, 218, 222, 230, 244, 253, 264, 345, 355, 365, 388, 392, 397, 398, 413, 432, 436, 445, 447, 447, 459, 469, 496, 502, 543; ζ = 1/2: 55, 57, 94, 106, 129, 158, 162, 176, 194, 194, 197, 208, 209, 215, 216, 251, 251, 254, 342, 356, 370, 386, 393, 397, 398, 412, 431, 432, 443, 445, 452, 460, 488, 495, 505, 537."]}, "run_times": {"this_calculation": ["The learned potential PET-OMat, relaxation, and finite-displacement phonons in a supercell (96 atoms, 72 displacements): 26 s on 4 vCPUs (AMD EPYC).", "phonopy, phonon spectrum and thermal properties from given force constants (12 atoms): 2 s on 4 vCPUs (AMD EPYC).", "phonopy, phonon dispersion from given force constants (12 atoms): 1 s on 4 vCPUs (AMD EPYC).", "Together these used 1.9 vCPU-minutes."]}}